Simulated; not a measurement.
{"formula": "PdSb2F12", "space_group": "P-1", "property": "relaxed structure and formation energy", "method": {"name": "r²SCAN+rVV10", "program": "dft", "known_error": "On crystals of molecules or chains in our tests, it missed measured formation enthalpies by 0.07 eV per atom and volumes by 3% on average; but in 131 F-rich crystals, r²SCAN+rVV10, mostly without a U, made every volume smaller than the measured one, by 6% on average. Its competing phases and elements may have used any of our builds. Put on one zero, their energies agreed within 0.13 meV per atom in nine of ten, but about one magnetic run in fifty ended in another state."}, "notes": ["A learned potential took the relaxation's first steps, and DFT finished it. No distortion of lower symmetry was looked for, except any that an order of spins or orbitals brings, so the crystal may be unstable against one.", "The values with spin–orbit coupling rest on a further run, with no atom moved. All the others leave it out.", "The hull is built from a list of measured and predicted phases of these elements, in the same method. Most of those were relaxed by a learned potential and then loosely by DFT, which in a few left the potential's cell as it was.", "In our tests the cohesive energies of 22 transition metals missed by 0.4 eV per atom on average, and a compound carries its elements' errors in proportion.", "A label such as F1 counts that element's sites, in the structure's order.", "The formation energy is relative to fcc Pd (ferromagnetic in r²SCAN+rVV10, unlike the real metal; the moments lower that metal by about 10 meV per Pd atom), rhombohedral Sb and F₂ molecules."], "caution": "Some of these results are doubtful; see the notes after them.", "structure": {"cell": {"a": 5.03, "b": 5.218, "c": 8.489, "alpha": 77.72, "beta": 87.86, "gamma": 70.39}, "sites": [["Pd", "1a", 0, 0, 0], ["Sb", "2i", 0.2307, 0.5333, 0.7255], ["F", "2i", 0.1476, 0.249, 0.2703], ["F", "2i", 0.1584, 0.2784, 0.6251], ["F", "2i", 0.1769, 0.295, 0.9353], ["F", "2i", 0.2924, 0.7576, 0.8764], ["F", "2i", 0.3139, 0.7619, 0.5463], ["F", "2i", 0.3881, 0.6767, 0.2255]], "relaxed_in": "r²SCAN+rVV10", "before_relaxation": {"source": "a guess, made by putting other elements into another crystal's structure, and relaxing or resizing it with learned potentials", "space_group": "P-1", "cell": {"a": 5.266, "b": 5.33, "c": 8.807, "alpha": 76.67, "beta": 85.73, "gamma": 67.12}, "sites": [["Pd", "1a", 0, 0, 0], ["Sb", "2i", 0.2353, 0.5141, 0.7312], ["F", "2i", 0.143, 0.2798, 0.2599], ["F", "2i", 0.1928, 0.2636, 0.6283], ["F", "2i", 0.1942, 0.2635, 0.9351], ["F", "2i", 0.2743, 0.7354, 0.88], ["F", "2i", 0.2995, 0.7576, 0.5593], ["F", "2i", 0.3876, 0.6926, 0.2222]]}}, "values": {"formation_energy_eV_per_atom": -2.236, "energy_above_hull_meV_per_atom": 49, "cohesive_energy_eV_per_atom": 3.61, "band_gap_eV": 0.88, "gap_is_direct": false, "least_direct_gap_eV": 0.91, "density_g_per_cm3": 4.68, "volume_Å3_per_atom": 13.66, "magnetic_order": "none", "formation_energy_with_spin_orbit_eV_per_atom": -2.231, "band_gap_with_spin_orbit_eV": 0.86, "least_direct_gap_with_spin_orbit_eV": 0.89, "dimensions_of_bonding": 1, "is_polar": false, "nearest_neighbours_Å": {"Sb–F": 1.85, "Pd–F": 2.0}, "neighbours": {"Pd": "6 F (2 at 2.00, 2 at 2.02 and 2 at 2.65 Å) [PdF₄ square; 2 more F at 3.09 Å]", "Sb": "6 F at 1.85 to 2.01 Å [SbF₆ octahedron, angles 81 to 99°]", "F1, F2 and F5": "1 Sb at 1.85 to 1.86 Å", "F3 and F4": "1 Pd at 2.00 to 2.02 Å and 1 Sb at 2.00 to 2.01 Å (Pd–F–Sb 128 to 135°)", "F6": "1 Sb at 1.87 Å and 1 Pd at 2.65 Å (Sb–F–Pd 147°)"}, "shortest_distances_of_other_pairs_Å": {"Pd–Sb": 3.61}, "lowest_mixture_of_other_formulas": [{"formula": "SbF5", "space_group": "I4/m", "share_of_atoms": 0.8, "formation_energy_eV_per_atom": -2.438, "structure_is_by_analogy": true}, {"formula": "PdF2", "space_group": "Pa-3", "share_of_atoms": 0.2, "formation_energy_eV_per_atom": -1.429, "structure_is_from": "the Materials Project"}], "energy_above_that_mixture_meV_per_atom": 0}, "notes_on_the_results": {"notes": ["Through its 6 F, Pd shares corners with 6 Sb. Through its 6 F, Sb shares corners with 3 Pd.", "The strongest bonds, judged by their lengths, form chains, and the shortest contact between those is Pd–F at 2.65 Å.", "The crystal lies 49 meV per atom above another structure of this formula, one from our own calculations in space group R-3. That structure has a formation energy of −2.285 eV per atom and 13.3 Å³ per atom, and is listed with 15 atoms in its primitive cell. On its own mesh of k-points, that structure's gap is 2.5 eV in r²SCAN+rVV10 (a full calculation may find another magnetic order, and a gap that differs by about 1 eV).", "The PdF₂ in the mixture lies 18 meV per atom below its usual form, which is in space group P4_2/mnm (COD 2310524).", "No moments survive from a start with parallel spins.", "The band gap is indirect, from the zone-boundary point k = (0, 0, 0.5) to a point near k = (0.3, 0.5, −0.17). The least direct gap lies at a point near k = (0.33, 0.48, −0.17). Here k is in the reciprocal axes of the conventional cell.", "In our tests on compounds of Rh, Ir, Pd, Pt or Au with oxygen or a halogen, so narrow a gap in r²SCAN+rVV10 was typically 45 to 65% narrower than HSE06's, which may itself be too wide."]}, "run_times": {"relaxation_and_ground_state": ["The learned potential PET-MAD, first guess at the structure, which DFT may not use (15 atoms): 23 s on 4 vCPUs (AMD EPYC).", "r²SCAN+rVV10 single point, 3 runs (15 atoms): from 7 s (75 k-points) to 15 s (192 k-points) on 16 vCPUs (AMD EPYC), summing to 36 s.", "r²SCAN+rVV10 relaxation, 3 runs (15 atoms): from 8 s (90 k-points, 2 steps) to 17 s (192 k-points, 2 steps) on 16 vCPUs (AMD EPYC), summing to 39 s.", "r²SCAN+rVV10 single point with band energies, 2 runs (15 atoms, 120 k-points): 13 s (bands at 82 k-points) and 24 s (bands at 347 k-points) on 16 vCPUs (AMD EPYC).", "r²SCAN+rVV10+SOC single point with band energies (15 atoms, 75 k-points, bands at 16 k-points): 20 s on 16 vCPUs (AMD EPYC).", "Together these used 37 vCPU-minutes."]}}